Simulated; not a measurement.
{"formula": "VRh2Zn", "space_group": "Pmmm", "property": "electric field gradients and quadrupole couplings", "method": {"name": "r²SCAN", "program": "dft", "known_error": "In our tests on 74 crystals, none a known magnet or with a U, 83 quadrupole couplings lay typically 10% from the measured ones, but small ones can be far off, and in four salts with nearly degenerate d orbitals Fe's Mössbauer splittings were mostly 1.6 to 3 times too large."}, "notes": ["The gradients are for atoms at rest. Vzz is the tensor's principal value of largest size. A coupling is the size of eQVzz/h, for the isotope's tabulated quadrupole moment Q (Stone, IAEA, INDC(NDS)-0833, 2021). A site's number counts its element's sites in the structure's order.", "The gradients are those of the magnetic state, whose order, uneven filling of the orbitals or slight distortion can give a site a gradient or an asymmetry that the structure's symmetry forbids. Where it makes a site's atoms differ, the largest is given. An NQR line leaves out the hyperfine field of that order, which would split it.", "The remaining notes are on the crystal's structure and ground state.", "r²SCAN can give a metal moments that are too large, or that the real one lacks, and can choose the wrong order."], "caution": "Some of these results are doubtful; see the notes after them.", "structure": {"cell": {"a": 2.968, "b": 5.89, "c": 6.152}, "sites": [["V", "2m", 0, 0.2292, 0], ["Rh", "2s", 0.5, 0, 0.2611], ["Rh", "2t", 0.5, 0.5, 0.2329], ["Zn", "2n", 0, 0.2653, 0.5]], "relaxed_in": "r²SCAN", "starting_structure": "a calculated one from the Alexandria database"}, "values": {"sites": {"V": {"Vzz_1e21_V_per_m2": 2.53, "asymmetry": 0.53, "Vzz_axis": "along c", "isotope": "51V", "quadrupole_coupling_size_MHz": 3.18, "highest_NQR_line_MHz": 0.662}, "Rh1": {"Vzz_1e21_V_per_m2": 1.24, "asymmetry": 0.94}, "Rh2": {"Vzz_1e21_V_per_m2": 0.25, "asymmetry": 0.23}, "Zn": {"Vzz_1e21_V_per_m2": -0.61, "asymmetry": 0.44, "isotope": "67Zn", "quadrupole_coupling_size_MHz": 1.8, "highest_NQR_line_MHz": 0.522}}}, "ground_state": {"method": "r²SCAN", "program": "dft", "energy_above_hull_meV_per_atom": 6, "magnetic_order": "antiferromagnetic"}, "notes_on_the_results": {"notes": ["By Löwdin's projections, V's d orbitals hold 3.77 electrons, and dxy + dx²−y² − (dxz + dyz)/2 − dz² is +0.15, with z along the axis of Vzz. These counts move charge from anions to cations, so they compare only between sites with like neighbours, and to about 0.03 electron. A positive imbalance makes Vzz more positive, but uneven p orbitals, which aren't counted, often outweigh it.", "At Rh1, Rh2 and Zn, a coarser mesh of k-points may change the gradient by up to a quarter, or by 0.04 × 10²¹ V/m² where it is small.", "Where the asymmetry is near 1, Vzz's sign and axis say little.", "The remaining notes are on the crystal's structure and ground state.", "The crystal's relaxation began in space group P4/mmm with 4 atoms in the primitive cell, and didn't keep that symmetry.", "Against the structure on which the magnetic orders were first compared, the lowest one's relaxation shifts atoms by up to 0.12 Å."]}, "run_times": {"this_property": ["r²SCAN single point with electric field gradients, 2 runs (16 atoms, spin-polarised): 52 s (396 k-points) and 93 s (896 k-points) on 16 vCPUs (AMD EPYC).", "r²SCAN single point (16 atoms, 1,008 k-points, spin-polarised): 2.8 min on 16 vCPUs (AMD EPYC).", "Together these used 83 vCPU-minutes."]}}